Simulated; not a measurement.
{"formula": "RbCmS2", "space_group": "P6_3/mmc", "property": "electric field gradients and quadrupole couplings", "method": {"name": "r²SCAN+rVV10", "program": "dft", "known_error": "In our tests on 74 crystals, none a known magnet or with a U, 83 quadrupole couplings lay typically 10% from the measured ones, but small ones can be far off, and in four salts with nearly degenerate d orbitals Fe's Mössbauer splittings were mostly 1.6 to 3 times too large."}, "notes": ["The gradients are for atoms at rest. Vzz is the tensor's principal value of largest size. A coupling is the size of eQVzz/h, for the isotope's tabulated quadrupole moment Q (Stone, IAEA, INDC(NDS)-0833, 2021).", "Spin–orbit coupling is left out, which can move the gradients at and beside Cm. In our tests it moved some heavy elements' by next to nothing, and Bi's in Bi₂Se₃ by over half.", "The gradients are those of the magnetic state, whose order, uneven filling of the orbitals or slight distortion can give a site a gradient or an asymmetry that the structure's symmetry forbids. Where it makes a site's atoms differ, the largest is given. An NQR line leaves out the hyperfine field of that order, which would split it.", "The remaining notes are on the crystal's structure and ground state.", "Nearly all the compounds of Cm from which the hull is built are copies of like elements' compounds, so a missing competing phase is likelier than usual.", "The gap in r²SCAN+rVV10 is typically 20 to 30% too narrow, by our tests.", "With spin–orbit coupling a gap in r²SCAN+rVV10 is usually too narrow, so it needn't be nearer the real one than the gap without.", "r²SCAN+rVV10 can choose the wrong magnetic order, or give one to a crystal that really has none."], "values": {"sites": {"Rb": {"Vzz_1e21_V_per_m2": -6.55, "asymmetry": 0.0, "Vzz_axis": "along c", "isotope": "87Rb", "quadrupole_coupling_size_MHz": 21.1, "highest_NQR_line_MHz": 10.6}, "Cm": {"Vzz_1e21_V_per_m2": null}, "S": {"Vzz_1e21_V_per_m2": -0.078, "asymmetry": 0.35, "isotope": "33S", "quadrupole_coupling_size_MHz": 0.131, "highest_NQR_line_MHz": 0.067}}}, "structure": {"cell": {"a": 4.126, "c": 15.268}, "sites": [["Rb", "2c", "1/3", "2/3", 0.25], ["Cm", "2a", 0, 0, 0], ["S", "4f", "1/3", "2/3", 0.5986]], "relaxed_in": "r²SCAN+rVV10", "starting_structure": "a guess, made by putting other elements into another crystal's structure, with its cell estimated from like compounds, by learned potentials and a fit to DFT's volumes"}, "ground_state": {"method": "r²SCAN+rVV10", "program": "dft", "energy_above_hull_meV_per_atom": 0, "magnetic_order": "antiferromagnetic"}, "notes_on_the_results": {"notes": ["In 10²¹ V/m², Vzz comes out as +12.0 (asymmetry 0.03) at Cm. That isn't given as a value, since the f shell may be partly filled, and this calculation can't be relied on for which of its orbitals are filled."]}, "run_times": {"this_property": ["r²SCAN+rVV10 single point with electric field gradients (16 atoms, 150 k-points, spin-polarised): 18 s on 16 vCPUs (AMD EPYC)."]}}